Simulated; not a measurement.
{"formula": "CrPd3", "space_group": "I4/mmm", "property": "electric field gradients and quadrupole couplings", "method": {"name": "r²SCAN", "program": "our DFT code", "known_error": "In our tests on 74 crystals, none a known magnet or with a U, 83 quadrupole couplings lay typically 10% from the measured ones, but small ones can be far off, and in four salts with nearly degenerate d orbitals Fe's Mössbauer splittings were mostly 1.6 to 3 times too large."}, "notes": ["The gradients are for atoms at rest. Vzz is the tensor's principal value of largest size. A coupling is the size of eQVzz/h, for the isotope's tabulated quadrupole moment Q (Stone, IAEA, INDC(NDS)-0833, 2021). A site's number counts its element's sites in the structure's order.", "The gradients are those of the magnetic state, whose order, uneven filling of the orbitals or slight distortion can give a site a gradient or an asymmetry that the structure's symmetry forbids. Where it makes a site's atoms differ, the largest is given. An NQR line leaves out the hyperfine field of that order, which would split it.", "The remaining notes are on the crystal's structure and ground state.", "r²SCAN puts the magnetic metals Cr, Fe and Co too low in energy beside many of their compounds, so one that has been made can seem unstable, most of all where that element is among its competing phases.", "r²SCAN can give a metal moments that are too large, or that the real one lacks, and can choose the wrong order."], "caution": "Some of these results are doubtful; see the notes after them.", "structure": {"cell": {"a": 3.882, "c": 7.826}, "sites": [["Cr", "2a", 0, 0, 0], ["Pd", "2b", 0, 0, 0.5], ["Pd", "4d", 0, 0.5, 0.25]], "relaxed_in": "r²SCAN", "starting_structure": "a calculated one from the Alexandria database"}, "values": {"sites": {"Cr": {"Vzz_1e21_V_per_m2": -0.93, "asymmetry": 0.31, "Vzz_axis": "at right angles to c (towards a neighbouring Pd)", "isotope": "53Cr", "quadrupole_coupling_size_MHz": 3.36, "highest_NQR_line_MHz": 1.71}, "Pd1": {"Vzz_1e21_V_per_m2": -5.59, "asymmetry": 0.27, "isotope": "105Pd", "quadrupole_coupling_size_MHz": 89.2, "highest_NQR_line_MHz": 26.4}, "Pd2": {"Vzz_1e21_V_per_m2": 1.34, "asymmetry": 0.41, "isotope": "105Pd", "quadrupole_coupling_size_MHz": 21.4, "highest_NQR_line_MHz": 6.22}}}, "ground_state": {"method": "r²SCAN", "program": "our DFT code", "energy_above_hull_meV_per_atom": 15, "magnetic_order": "antiferromagnetic"}, "notes_on_the_results": {"notes": ["By Löwdin's projections, Cr's d orbitals hold 4.84 electrons, and dxy + dx²−y² − (dxz + dyz)/2 − dz² is −0.07, with z along the axis of Vzz. These counts move charge from anions to cations, so they compare only between sites with like neighbours, and to about 0.03 electron. A positive imbalance makes Vzz more positive, but uneven p orbitals, which aren't counted, often outweigh it.", "The gradient at Pd1 and Pd2 is what is left of large parts that cancel. In our repeats of gradients over 0.3 × 10²¹ V/m² that passed our other checks, our DFT code's and VASP's sizes differed by over a quarter at 3 of 36 sites of Pd and 12 of 55 of Pt.", "At Pd1 and Pd2, a coarser mesh of k-points may change the gradient by up to a quarter, or by 0.04 × 10²¹ V/m² where it is small.", "The remaining notes are on the crystal's structure and ground state.", "The crystal lies 15 meV per atom above another structure of this formula, one from the Materials Project in space group Pm-3m."]}, "run_times": {"this_property": ["Our DFT code, r²SCAN single point with electric field gradients, 2 runs (8 atoms, spin-polarised): 80 s (1,536 k-points) and 2.2 min (3,456 k-points) on 16 vCPUs (Intel Xeon).", "Our DFT code, r²SCAN single point (8 atoms, 810 k-points, spin-polarised): 51 s on 16 vCPUs (Intel Xeon).", "Together these used 70 vCPU-minutes."]}}